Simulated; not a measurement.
{"formula": "Ag5AuF4", "space_group": "Cm", "property": "dielectric response", "method": {"name": "r²SCAN perturbation theory, at 0 K", "program": "dft", "known_error": "In our tests against measurements, in r²SCAN, electronic permittivities over 5, in transition metals' compounds, were typically 16% too high (12 crystals), and static ones under 20 in those compounds were 13% off (10, mostly measured at room temperature)."}, "notes": ["In our tests on crystals that have gaps under 1.5 eV and no Pb or Bi, the electronic permittivity was up to 40% off.", "The indices and the reflectance, at normal incidence, hold well below the gap and above the vibrations, and the polarisability is by Clausius and Mossotti's relation. A single permittivity is a mean over directions, and the single index and the reflectance follow from the mean electronic permittivity. The principal indices are listed lowest first, and the birefringence is their spread.", "Tensors have x along a and y in the plane of a and b, and a Born tensor is that of the atom at its site's listed position, with a row for each direction of the field. An element's sites are numbered in the structure's order.", "The listed frequencies are harmonic, at Γ and transverse, with each degenerate set given once. Stability away from Γ wasn't calculated.", "The static permittivity is for a cell that keeps its shape, so it leaves out any part from a piezoelectric strain.", "The values leave out spin–orbit coupling.", "The remaining notes are on the crystal's structure and ground state.", "r²SCAN puts Cu's and Ag's filled d levels too high, so such a compound's gap is typically 1 to 2 eV too narrow, and can close."], "caution": "Some of these results are doubtful; see the notes after them.", "structure": {"cell": {"a": 6.188, "b": 10.458, "c": 5.45, "beta": 113.61}, "sites": [["Ag", "2a", 0, 0, 0], ["Ag", "4b", 0.0274, 0.1349, 0.4536], ["Ag", "4b", 0.1131, 0.3658, 0.9967], ["Au", "2a", 0.6495, 0, 0.4417], ["F", "4b", 0.2151, 0.1606, 0.9241], ["F", "4b", 0.4183, 0.1554, 0.5295]], "relaxed_in": "r²SCAN", "starting_structure": "a calculated one from the Alexandria database"}, "values": {"static_permittivity": 10.9, "electronic_permittivity": 5.94, "ionic_permittivity": 4.91, "refractive_index": 2.44, "principal_refractive_indices": [2.303, 2.348, 2.646], "birefringence": 0.342, "reflectance_below_the_gap": 0.175, "electronic_polarisability_Å3_per_formula_unit": 24.0, "static_permittivity_tensor": [[10.3, 0, -0.8], [0, 10.9, 0], [-0.8, 0, 11.3]], "electronic_permittivity_tensor": [[5.92, 0, -0.67], [0, 5.3, 0], [-0.67, 0, 6.59]], "born_charges_e": [{"site": "Ag1", "mean": 1.16, "tensor": [[1.5, 0, -0.26], [0, 1.02, 0], [-0.19, 0, 0.96]]}, {"site": "Ag2", "mean": 1.19, "tensor": [[1.2, 0.11, 0.24], [-0.01, 1.26, 0.28], [0.17, 0.24, 1.1]]}, {"site": "Ag3", "mean": 1.19, "tensor": [[1.05, -0.05, 0.09], [-0.02, 1.27, 0.3], [0.2, 0.43, 1.24]]}, {"site": "Au", "mean": 0.89, "tensor": [[1.55, 0, -0.19], [0, 0.89, 0], [-0.35, 0, 0.24]]}, {"site": "F1", "mean": -1.67, "tensor": [[-1.72, -0.19, -0.05], [0.03, -1.73, -0.19], [-0.15, -0.21, -1.54]]}, {"site": "F2", "mean": -1.73, "tensor": [[-2.06, 0.46, -0.07], [0.26, -1.75, 0.06], [0.05, 0.06, -1.39]]}], "infrared_active_frequencies_cm-1": [20, 49, 70, 75, 82, 87, 99, 108, 114, 116, 124, 126, 156, 156, 182, 185, 191, 199, 220, 222, 239, 249, 255, 273, 277, 285, 294], "permittivity_that_each_adds": [0.0, 0.05, 0.11, 0.01, 0.04, 0.08, 0.08, 0.01, 0.0, 0.09, 0.17, 0.01, 0.02, 0.09, 0.67, 0.53, 0.11, 0.87, 0.05, 0.55, 0.13, 0.23, 0.3, 0.03, 0.43, 0.1, 0.16], "other_optical_frequencies_cm-1": [], "highest_polar_longitudinal_frequency_cm-1": 344}, "ground_state": {"method": "r²SCAN", "program": "dft", "energy_above_hull_meV_per_atom": 36, "magnetic_order": "none"}, "notes_on_the_results": {"notes": ["The k-mesh may be coarse for the vibrations. It wasn't refined further, since a small error in their forces would change the static permittivity by under 4%.", "The least direct gap is only 1.21 eV in r²SCAN, whose gaps are usually too narrow, so the electronic permittivity and the figures that grow with it may be too large. In our tests r²SCAN's ε∞ was 7% above measurement in GaAs, but 29% in Cu₂O, whose band edge has d states.", "Of the 4.91 that the ions add to the mean permittivity, 0.87 comes from the vibration at 199 cm⁻¹ (kinetic energy 63% F and 29% Ag), 0.67 from that at 182 cm⁻¹ (92% F) and 0.55 from that at 222 cm⁻¹ (74% F and 24% Ag). The lowest vibration that adds 0.1 or more is at 70 cm⁻¹ (63% Ag and 31% Au), and adds 0.11. The polar vibrations' mean frequency, weighted by what each adds and taken over inverse squares, is 172 cm⁻¹. That leaves out those under 70 cm⁻¹, which together add only 0.05.", "The lowest optical vibration's kinetic energy is 90% Ag, and the highest one's 90% F and 10% Ag."]}, "run_times": {"this_property": ["r²SCAN DFPT Γ-point phonons, permittivity and Born charges with their ground state (10 atoms, 150 k-points, further k-points of its own for the field's response): 3.3 min on 16 vCPUs (Intel Xeon)."]}}